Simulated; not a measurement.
{"formula": "(NH4)2Co(SO4)2·6H2O", "space_group": "P2_1/c", "property": "magnetic ordering temperature, exchange couplings and magnons", "method": {"name": "r²SCAN+U+rVV10 (U = 2.3 eV on Co) fit to collinear orders' energies, with a classical Monte Carlo", "program": "The DFT code and UppASD 6.0.2", "known_error": "On oxides and fluorides with a U it was mostly too low, and came within a quarter of the measured ordering temperature for 7 of 9 in our first test but only 1 of 11 in a second, where it gave 0.1 to 2 times the measured one, and it was far too high for a ferromagnetic iodide."}, "notes": ["These values belong to the calculated collinear order, which may well not be the real one, and another order would have others.", "The couplings are from the energies of collinear orders, with the relaxed crystal held. 13 runs were made, in cells of up to 156 atoms. The k-meshes have 8 to 20 points.", "The model leaves out anisotropy, which can hold a collinear order against a small gain.", "The Curie–Weiss temperature is much rougher than an ordering temperature, and can have the wrong sign where couplings compete.", "A coupling's neighbours are the number of such pairs that an atom of its first site has, on average.", "With the same couplings, quantum spins S would have mean-field and Curie–Weiss temperatures (S + 1)/S times as large as these classical ones.", "With a U the couplings and magnons may still be too strong. Classical spins order too low, which can hide that in the temperature.", "The remaining notes are on the crystal's structure and ground state.", "In our tests on oxides, the gap in r²SCAN with a U missed measured ones by 0.5 eV on average, and was about as often too wide as too narrow.", "r²SCAN+U+rVV10 can choose the wrong magnetic order, or give one to a crystal that really has none."], "caution": "Some of these results are doubtful; see the notes after them.", "values": {"curie_temperature_K": null, "mean_field_temperature_K": null, "curie_weiss_temperature_K": 0.026, "model_keeps_the_order": false, "magnon_bandwidth_meV": null, "mean_spins_with_what_they_induce_μB": {"Co": 3.0}, "chief_couplings": [{"pair": "Co–Co", "distance_Å": 6.23, "neighbours": 2, "J_meV": 0.01}, {"pair": "Co–Co", "distance_Å": 7.61, "neighbours": 4, "J_meV": -0.01}, {"pair": "Co–Co", "distance_Å": 8.95, "neighbours": 4, "J_meV": 0.0}, {"pair": "Co–Co", "distance_Å": 9.06, "neighbours": 2, "J_meV": 0.0}, {"pair": "Co–Co", "distance_Å": 9.36, "neighbours": 2, "J_meV": 0.0}]}, "measured": ["Measured: Curie-Weiss temperature -22 K (Curie-Weiss fit to paramagnetic susceptibility).", "Measured: Curie-Weiss temperature -22 K (magnetic susceptibility)."], "structure": {"cell": {"a": 6.232, "b": 12.236, "c": 9.062, "beta": 107.18}, "sites": [["N", "4e", 0.3522, 0.1617, 0.6435], ["H", "4e", -0.0095, 0.1901, 0.8575], ["H", "4e", 0.0595, 0.5971, 0.7684], ["H", "4e", 0.089, 0.1193, 0.2608], ["H", "4e", 0.1889, 0.1714, 0.576], ["H", "4e", 0.3162, 0.0857, 0.2291], ["H", "4e", 0.3271, 0.6478, 0.5245], ["H", "4e", 0.343, 0.5593, 0.405], ["H", "4e", 0.3767, 0.0808, 0.6774], ["H", "4e", 0.3875, 0.2115, 0.7385], ["H", "4e", 0.4536, 0.1818, 0.5756], ["Co", "2a", 0, 0, 0], ["S", "4e", 0.2671, 0.6278, 0.0843], ["O", "4e", 0.032, 0.1155, 0.8375], ["O", "4e", 0.0582, 0.6734, 0.1075], ["O", "4e", 0.1611, 0.109, 0.1795], ["O", "4e", 0.2161, 0.5591, 0.9456], ["O", "4e", 0.3051, 0.5696, 0.5015], ["O", "4e", 0.3884, 0.5618, 0.2217], ["O", "4e", 0.4164, 0.7202, 0.0703]], "relaxed_in": "r²SCAN+U+rVV10 (U = 2.3 eV on Co)", "starting_structure": "a measured one from the Crystallography Open Database"}, "ground_state": {"method": "r²SCAN+U+rVV10", "program": "dft", "energy_above_hull_meV_per_atom": 0, "magnetic_order": "ferromagnetic", "kind_of_order_is_decided_in_this_method": false}, "notes_on_the_results": {"notes": ["They are fitted to E = −Σ J e·e over pairs of unit vectors, so a positive J favours parallel spins. There are 5 couplings, out to 9.4 Å, which take in those of longer bonds. The fit misses the energies by 0.00 meV per spin, where those energies span 0.05 meV per spin.", "All of one atom's couplings add up to: Co +0.01 meV.", "Cooled in UppASD, the model ends in another collinear order, 0.02 meV per spin below this order. That gain is 85.8% of the cooled state's energy. In that state the Co–Co pairs at 7.61 Å that are parallel in this order have a mean cosine of −1.00, and the Co–Co pairs at 8.95 Å that are parallel in this order have a mean cosine of −1.00.", "In a classical Monte Carlo (UppASD) the cooled state orders at 0.12 K, against 0.18 K in mean field. Since that state isn't the collinear order that was calculated, neither of its temperatures is given as a value.", "The remaining notes are on the crystal's structure and ground state.", "The magnetic order is undecided, since the lowest states are too close to rank with confidence."]}, "run_times": {"this_property": ["r²SCAN+U+rVV10 single point, 13 runs (spin-polarised): from 26 s to 81 s (both of those: 156 atoms, 12 k-points) on 16 vCPUs, summing to 10 min.", "UppASD, classical Heisenberg Monte Carlo temperature scan with the model's ground state (2 spins and 14 couplings per cell, supercells of some thousands of spins): 16 s on 16 vCPUs (Intel Xeon).", "Together these used 2.7 vCPU-hours."]}}